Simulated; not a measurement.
{"formula": "GeTa2O6", "space_group": "Cc", "property": "point defect", "of": {"defect": "Ta on Ge's site"}, "method": {"name": "HSE06 supercell at one k-point, with the atoms held where r²SCAN left them after a search in PBEsol, and corrected for its size", "program": "VASP 6.6.1, with our DFT code for the band gap and the permittivities, and pydefect 0.10.1 for the correction"}, "notes": ["Charges from +3 to −1 were calculated, in a supercell of 72 atoms whose images lie 10.4 Å apart. There, at one mean-value k-point, away from Γ, VASP relaxed 17 defect structures with PBEsol, and then, with r²SCAN, the best at each charge that the defect held. A relaxation stops, often at its first step in the second functional, once it is predicted to gain under 4 meV more in the first or 8 meV in the second, and that gain is counted. One that runs out of steps may have up to 50 meV left. The size correction (after Kumagai and Oba) uses a static permittivity of 20 to 45 by axis.", "Where Ta has a partly filled d or f shell, its levels are less sure, since its structures and spins come from semilocal functionals, and a hybrid too can misplace such a shell.", "Only the nearest neighbours are listed, so longer bonds may be left out.", "In such a compound of Ta, HSE06's gap may be too wide as well as too narrow, and the levels' depths err with it.", "The remaining notes are on the crystal's structure and ground state.", "The gap in r²SCAN is typically 20 to 30% too narrow, by our tests."], "caution": "Some of these results are doubtful; see the notes after them.", "values": {"host_band_gap_eV": 3.3, "stable_charges": [3, 2, 0, -1], "transition_levels": [{"charges": "+3/+2", "above_valence_band_eV": 1.78, "below_conduction_band_eV": 1.52}, {"charges": "+2/0", "above_valence_band_eV": 2.54, "below_conduction_band_eV": 0.76}, {"charges": "0/-1", "above_valence_band_eV": 2.88, "below_conduction_band_eV": 0.42}]}, "structure": {"cell": {"a": 16.9, "b": 4.856, "c": 5.547, "beta": 90.03}, "sites": [["Ge", "4a", 0, 0.1912, 0], ["Ta", "4a", 0.1637, 0.2474, 0.3718], ["Ta", "4a", 0.3268, 0.2544, 0.0341], ["O", "4a", 0.0618, 0.0775, 0.2991], ["O", "4a", 0.1348, 0.4578, 0.6354], ["O", "4a", 0.2103, 0.0627, 0.0495], ["O", "4a", 0.2738, 0.436, 0.3448], ["O", "4a", 0.3502, 0.044, 0.7607], ["O", "4a", 0.4235, 0.4244, 0.0804]], "relaxed_in": "r²SCAN", "starting_structure": "a guess, made by putting other elements into another crystal's structure, and relaxing or resizing it with learned potentials"}, "ground_state": {"method": "r²SCAN", "program": "our DFT code", "energy_above_hull_meV_per_atom": 18, "magnetic_order": "none"}, "notes_on_the_results": {"notes": ["VASP then ran HSE06 on five of the defect's structures and on the perfect cell, with the atoms held. Those are the states that were stable in r²SCAN or might become so, with any other spin that lay lowest in PBEsol but that neither of the two could hold, and the hybrid hasn't tested any other charge. The valence-band top is the perfect cell's highest level, moved by r²SCAN's step from its k-point to the true top, and the gap of 3.3 eV is HSE06's by our DFT code. These values leave out spin–orbit coupling, which narrows the ground state's gap by 0.05 eV.", "As the Fermi level rises through the gap, the defect's charge goes from +3 to +2, then 0, then −1. (+3/+2) lies 1.78 eV above the valence-band top and 1.52 eV below the conduction-band bottom. (+2/0) lies 2.54 eV above the valence-band top and 0.76 eV below the conduction-band bottom. It takes more than one electron at once (negative U), and there the charge +1 lies 0.40 eV higher. (0/−1) lies 2.88 eV above the valence-band top and 0.42 eV below the conduction-band bottom.", "Counting from the valence-band top, the study from r²SCAN's energies, in the same gap, has (+3/+2) at 1.79 eV; (+2/0) at 2.48 eV; (0/−1) at 2.80 eV.", "At a charge of +3, it has 4 O at 1.80 to 2.18 Å, where Ge had 3 O at 1.88 to 2.04 Å, and one O atom has moved 0.7 Å towards the defect's site. At a charge of +2, with one unpaired electron and 86% of the atoms' spin on one Ta, it has 3 O at 1.85 to 2.01 Å, where Ge had 3 O at 1.88 to 2.04 Å. At a charge of 0, with one unpaired electron and 70% of the atoms' spin on one Ta, it has 4 O at 1.92 to 2.18 Å, where Ge had 3 O at 1.88 to 2.04 Å, and lies 0.6 Å off the site. At a charge of −1, it has 4 O at 1.93 to 2.13 Å, where Ge had 3 O at 1.88 to 2.04 Å, and lies 0.7 Å off the site.", "At a charge of +3, HSE06 leaves a force of 0.9 eV/Å, net of any in the perfect cell, on an atom, so that state might gain up to some tenths of an eV by relaxing."], "on_the_method": {"known_error": "This sort of defect wasn't checked systematically, but donors' levels deeper than 0.1 eV were 0.3 eV from measured ones on average, and anion vacancies' 0.5 eV."}}, "run_times": {"this_property": ["Our DFT code, r²SCAN single point (18 atoms, 36 k-points): 17 s on 4 vCPUs (Intel Xeon).", "Our DFT code, HSE06 single point with band energies (18 atoms, 36 k-points, bands at 3 k-points): 93 s on 16 vCPUs (Intel Xeon).", "Our DFT code, r²SCAN single point with band energies (18 atoms, 100 k-points, bands at 4 k-points): 64 s on 4 vCPUs (Intel Xeon).", "Our DFT code, r²SCAN DFPT Γ-point phonons, permittivity and Born charges with their ground state (18 atoms, 72 k-points, further k-points of its own for the field's response): 71 s on 16 vCPUs (AMD EPYC).", "pydefect, finite-size charge corrections, 22 runs: 2 to 3 s each on 4 vCPUs, summing to 47 s.", "Its runs, timed or not, include those on the perfect crystal, and the semilocal search for the defect's structures."]}}